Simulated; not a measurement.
{"formula": "BaSrAg5Al5", "space_group": "Amm2", "property": "relaxed structure and formation energy", "method": {"name": "r²SCAN", "program": "dft", "known_error": "On alloys and other crystals with few anions or none in our tests, it missed measured formation enthalpies by 0.05 eV per atom and volumes by 1.5% on average. Its competing phases and elements may have used one too. Put on one zero, their energies agreed within 0.13 meV per atom in nine of ten, but about one magnetic run in fifty ended in another state."}, "notes": ["A learned potential took the relaxation's first steps, and DFT finished it. No distortion of lower symmetry was looked for, except any that an order of spins or orbitals brings, so the crystal may be unstable against one.", "The hull is built from a list of measured and predicted phases of these elements, in the same method. Most of those were relaxed by a learned potential and then loosely by DFT, which in a few left the potential's cell as it was.", "In our tests the cohesive energies of 22 transition metals missed by 0.4 eV per atom on average, and a compound carries its elements' errors in proportion.", "The states at the Fermi level are averaged over about 0.1 eV.", "A label such as Ag1 counts that element's sites, in the structure's order.", "The formation energy is relative to bcc Ba, fcc Sr (ferromagnetic in r²SCAN, unlike the real metal; the moments lower that metal by about 8 meV per Sr atom), fcc Ag and fcc Al.", "Our list of phases has no other structure of this formula, so none was compared."], "structure": {"cell": {"a": 5.473, "b": 10.877, "c": 8.758}, "sites": [["Ba", "2a", 0, 0, 0], ["Sr", "2b", 0.5, 0, 0.358], ["Ag", "2a", 0, 0, 0.6036], ["Ag", "4d", 0, 0.1922, 0.3797], ["Ag", "4e", 0.5, 0.1955, 0.9286], ["Al", "2b", 0.5, 0, 0.7447], ["Al", "8f", 0.2501, 0.2076, 0.6554]], "relaxed_in": "r²SCAN", "before_relaxation": {"source": "a calculated one, made by putting other elements into a structure from the Materials Project or the Crystallography Open Database and relaxing it with the learned potential PET-OMat", "space_group": "Amm2", "cell": {"a": 5.491, "b": 11.03, "c": 8.824}, "sites": [["Ba", "2a", 0, 0, 0], ["Sr", "2b", 0.5, 0, 0.3531], ["Ag", "2a", 0, 0, 0.5991], ["Ag", "4d", 0, 0.1919, 0.3751], ["Ag", "4e", 0.5, 0.1944, 0.9222], ["Al", "2b", 0.5, 0, 0.7383], ["Al", "8f", 0.25, 0.2081, 0.6497]]}}, "values": {"formation_energy_eV_per_atom": -0.292, "energy_above_hull_meV_per_atom": 6, "cohesive_energy_eV_per_atom": 3.3, "band_gap_eV": 0.0, "states_at_fermi_level_per_eV_per_atom": 0.35, "unenhanced_sommerfeld_coefficient_mJ_per_K2_per_mol_of_atoms": 0.83, "density_g_per_cm3": 5.73, "volume_Å3_per_atom": 21.72, "magnetic_order": "none", "dimensions_of_bonding": 3, "is_polar": true, "nearest_neighbours_Å": {"Ag–Al": 2.63, "Sr–Ag": 3.37, "Ba–Ag": 3.47}, "neighbours": {"Ba": "9 Ag at 3.47 to 3.93 Å, 10 Al (2 at 3.53, 4 at 3.72 and 4 at 4.01 Å) and 2 Sr at 4.16 Å", "Sr": "8 Ag (2 at 3.37, 4 at 3.45 and 2 at 3.48 Å), 9 Al (1 at 3.39, 4 at 3.71 and 4 at 3.89 Å) and 2 Ba at 4.16 Å", "Ag1": "6 Al (4 at 2.68 and 2 at 3.00 Å), 2 Ag at 2.87 Å, 1 Ba at 3.47 Å and 2 Sr at 3.48 Å", "Ag2": "4 Al (2 at 2.63 and 2 at 2.78 Å), 3 Ag (1 at 2.87 and 2 at 3.03 Å), 2 Sr at 3.45 Å and 2 Ba at 3.51 and 3.93 Å", "Ag3": "5 Al (2 at 2.63, 1 at 2.67 and 2 at 2.76 Å), 2 Ag at 3.03 Å, 1 Sr at 3.37 Å and 2 Ba at 3.52 Å", "Al1": "4 Ag (2 at 2.67 and 2 at 3.00 Å), 4 Al at 2.75 Å, 1 Sr at 3.39 Å and 2 Ba at 3.53 Å", "Al2": "5 Ag at 2.63 to 2.78 Å, 3 Al (2 at 2.74 and 1 at 2.75 Å), 2 Sr at 3.71 and 3.89 Å and 1 Ba at 3.72 Å"}, "lowest_mixture_of_other_formulas": [{"formula": "Ba2Ag5Al5", "space_group": "Amm2", "share_of_atoms": 0.5, "formation_energy_eV_per_atom": -0.306, "structure_is_from": "the Materials Project"}, {"formula": "SrAg2Al3", "space_group": "P6/mmm", "share_of_atoms": 0.312, "formation_energy_eV_per_atom": -0.302, "structure_is_from": "Alexandria"}, {"formula": "Sr2Ag6Al3", "space_group": "R-3c", "share_of_atoms": 0.16, "formation_energy_eV_per_atom": -0.286, "structure_is_by_analogy": true}, {"formula": "SrAg8Al4", "space_group": "I4/mmm", "share_of_atoms": 0.027, "formation_energy_eV_per_atom": -0.176, "structure_is_from": "OQMD"}], "energy_above_that_mixture_meV_per_atom": 6}, "notes_on_the_results": {"notes": ["No lower state came from starting with parallel spins."]}, "run_times": {"relaxation_and_ground_state": ["The learned potential PET-MAD, first guess at the structure, which DFT may not use (12 atoms): 10 s on 4 vCPUs (AMD EPYC).", "r²SCAN single point, 4 runs (12 atoms): from 13 s (120 k-points, light settings) to 28 s (48 k-points, spin-polarised) on 4 vCPUs (AMD EPYC), summing to 94 s.", "r²SCAN single point (12 atoms, 360 k-points): 14 s on 16 vCPUs (AMD EPYC).", "r²SCAN relaxation (12 atoms, 180 k-points, 5 steps): 13 s on 16 vCPUs (AMD EPYC).", "r²SCAN single point with band energies (12 atoms, 192 k-points, bands at 144 k-points): 21 s on 16 vCPUs (AMD EPYC).", "Together these used 20 vCPU-minutes."]}}